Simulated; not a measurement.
{"formula": "ZrCu", "space_group": "Cm", "property": "relaxed structure and formation energy", "method": {"name": "r²SCAN", "program": "dft", "known_error": "On alloys and other crystals with few anions or none in our tests, it missed measured formation enthalpies by 0.05 eV per atom and volumes by 1.5% on average."}, "notes": ["A learned potential took the relaxation's first steps, and DFT finished it. No distortion of lower symmetry was looked for, except any that an order of spins or orbitals brings, so the crystal may be unstable against one.", "The hull is built from a list of measured and predicted phases of these elements, in the same method. Most of those were relaxed by a learned potential and then loosely by DFT, which in a few left the potential's cell as it was.", "In our tests the cohesive energies of 22 transition metals missed by 0.4 eV per atom on average, and a compound carries its elements' errors in proportion.", "The states at the Fermi level are averaged over about 0.1 eV.", "A label such as Zr1 counts that element's sites, in the structure's order.", "The formation energy is relative to ω-Zr (lower in r²SCAN than its usual form) and fcc Cu."], "caution": "Some of these results are doubtful; see the notes after them.", "structure": {"cell": {"a": 6.576, "b": 8.227, "c": 5.266, "beta": 102.91}, "sites": [["Zr", "2a", 0, 0, 0], ["Zr", "2a", 0.4975, 0, 0.0308], ["Zr", "4b", 0.1342, 0.2785, 0.6104], ["Cu", "2a", 0.3053, 0, 0.4727], ["Cu", "2a", 0.8922, 0, 0.4579], ["Cu", "4b", 0.2866, 0.2505, 0.1701]], "relaxed_in": "r²SCAN", "before_relaxation": {"source": "a calculated one from the Materials Project", "space_group": "Cm", "cell": {"a": 6.563, "b": 8.232, "c": 5.269, "beta": 102.84}, "sites": [["Zr", "2a", 0, 0, 0], ["Zr", "2a", 0.4978, 0, 0.032], ["Zr", "4b", 0.1344, 0.2782, 0.612], ["Cu", "2a", 0.3062, 0, 0.4739], ["Cu", "2a", 0.8914, 0, 0.457], ["Cu", "4b", 0.2871, 0.2502, 0.1717]]}}, "values": {"formation_energy_eV_per_atom": -0.142, "energy_above_hull_meV_per_atom": 21, "cohesive_energy_eV_per_atom": 4.93, "band_gap_eV": 0.0, "states_at_fermi_level_per_eV_per_atom": 0.88, "unenhanced_sommerfeld_coefficient_mJ_per_K2_per_mol_of_atoms": 2.07, "density_g_per_cm3": 7.4, "volume_Å3_per_atom": 17.35, "magnetic_order": "ferromagnetic", "kind_of_order_is_decided_in_this_method": false, "net_moment_μB_per_formula_unit": 0.09, "dimensions_of_bonding": 3, "is_polar": true, "nearest_neighbours_Å": {"Cu–Cu": 2.55, "Zr–Cu": 2.66}, "neighbours": {"Zr1": "7 Cu at 2.66 to 2.83 Å and 6 Zr at 3.24 to 3.34 Å", "Zr2": "7 Cu at 2.68 to 3.03 Å and 8 Zr at 3.15 to 3.67 Å", "Zr3": "7 Cu at 2.72 to 2.90 Å and 8 Zr at 3.15 to 3.67 Å", "Cu1": "3 Cu (2 at 2.59 and 1 at 2.70 Å) and 7 Zr at 2.72 to 2.93 Å", "Cu2": "3 Cu (2 at 2.55 and 1 at 2.70 Å) and 7 Zr at 2.66 to 3.03 Å", "Cu3": "4 Cu (1 at 2.55, 1 at 2.59 and 2 at 3.29 Å) and 7 Zr at 2.68 to 2.90 Å"}, "lowest_mixture_of_other_formulas": [{"formula": "Zr7Cu10", "space_group": "Cmce", "share_of_atoms": 0.654, "formation_energy_eV_per_atom": -0.183, "structure_is_from": "the Materials Project"}, {"formula": "Zr2Cu", "space_group": "I4/mmm", "share_of_atoms": 0.346, "formation_energy_eV_per_atom": -0.128, "structure_is_from": "the Materials Project"}], "energy_above_that_mixture_meV_per_atom": 21}, "measured": ["Measured on Zr50Cu50 (amorphous, metallic glass): density 7.33 g/cm³.", "Measured on Cu50Zr50 (amorphous): density 7.3 g/cm³ (melt-spun metallic glass ribbon).", "Measured on Cu50Zr50 (amorphous): density 7.404 g/cm³."], "notes_on_the_results": {"notes": ["Another structure of this formula, one from the Materials Project in space group Cmcm, lies 10 meV per atom above the crystal.", "The relaxed crystal is itself among the listed phases, one from the Materials Project, and the Materials Project or the COD lists a sample in its space group.", "The magnetic order is undecided, since the lowest states are too close to rank with confidence. DFT often gives a metal weak moments that the real one lacks, so this one's may not be real."]}, "run_times": {"relaxation_and_ground_state": ["r²SCAN single point, 3 runs (8 atoms): from 19 s (336 k-points, light settings) to 41 s (84 k-points, spin-polarised) on 4 vCPUs (AMD EPYC), summing to 82 s.", "r²SCAN single point, 9 runs: from 17 s (8 atoms, 640 k-points) to 2.1 min (8 atoms, 640 k-points, spin-polarised) on 16 vCPUs (AMD EPYC), summing to 10 min.", "r²SCAN relaxation, 2 runs (8 atoms, 288 k-points, spin-polarised, 15 steps): 5.2 to 6.6 min each on 16 vCPUs (AMD EPYC).", "r²SCAN single point with band energies (8 atoms, 640 k-points, bands at 496 k-points, spin-polarised): 2.4 min on 16 vCPUs (AMD EPYC).", "Together these used 6.5 vCPU-hours."]}}